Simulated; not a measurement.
{"formula": "K2NaVCl6", "space_group": "Fm-3m", "property": "effective masses", "method": {"name": "r²SCAN+U+rVV10 without spin–orbit coupling or phonons, as the bare bands' conductivity masses, averaged over each edge's carriers at 300 K", "program": "The DFT code and BoltzTraP2 26.3.1"}, "notes": ["The distance to the next band is the least at one k-point, among the states within 0.1 eV of the edge.", "The masses are averaged over magnetic domains.", "The moments are held in their order, which a real crystal may have lost at 300 K. Another order, even of nearly the same energy, can halve or double a heavy mass.", "These masses can depend strongly on the U, and with the same U two codes differed by a quarter in one of our tests. Real carriers in such a crystal may hop as small polarons, which are left out.", "The remaining notes are on the crystal's structure and ground state.", "In our tests on five chlorides and bromides, the gap in r²SCAN with a U was up to 1.5 eV too narrow.", "r²SCAN+U+rVV10 can choose the wrong magnetic order, or give one to a crystal that really has none."], "caution": "Some of these results are doubtful; see the notes after them.", "structure": {"cell": {"a": 10.033}, "sites": [["K", "8c", 0.25, 0.25, 0.25], ["Na", "4a", 0, 0, 0], ["V", "4b", 0.5, 0.5, 0.5], ["Cl", "24e", 0.2632, 0, 0]], "relaxed_in": "r²SCAN+U+rVV10 (U = 1 eV on V)", "starting_structure": "a calculated one from the Alexandria database"}, "values": {"electron_mass_mₑ": 14, "electron_density_of_states_mass_mₑ": 7.3, "effective_density_of_conduction_states_at_300_K_per_cm3": 5e+20, "distance_to_the_next_conduction_band_of_its_spin_eV": 1.17, "hole_mass_mₑ": 10, "hole_density_of_states_mass_mₑ": 12, "effective_density_of_valence_states_at_300_K_per_cm3": 1e+21, "distance_to_the_next_valence_band_of_its_spin_eV": 0.01}, "ground_state": {"method": "r²SCAN+U+rVV10", "program": "dft", "energy_above_hull_meV_per_atom": 16, "magnetic_order": "antiferromagnetic", "kind_of_order_is_decided_in_this_method": false}, "notes_on_the_results": {"notes": ["The gap of these bands, 1.57 eV, is well under HSE06's, 2.97, but HSE06 can overstate the gaps of such compounds, so either may be the nearer.", "The magnetic cell is twice as large as the crystal's primitive cell. That folds the bands, so the next band can be the same one, brought from another wavevector.", "The remaining notes are on the crystal's structure and ground state.", "The magnetic order is undecided, since the lowest states are too close to rank with confidence. The spins lie 7.1 Å or more apart and hardly couple, so they would be paramagnetic at all but the lowest temperatures.", "The gap depends on the order: in r²SCAN+U+rVV10 and on the same k-points, another state, with a net moment of 2.0 μB per formula unit, has a gap that is 0.16 eV narrower."], "on_the_method": {"known_error": "We have no test on magnets or on bands as narrow as its electrons' and holes', whose masses depend strongly on the functional and the U, and whose real carriers often hop as small polarons."}}, "run_times": {"this_property": ["r²SCAN+U+rVV10 single point with band energies, 5 runs (20 atoms, 108 k-points, spin-polarised): from 24 s (bands at 34 k-points) to 1.9 min (bands at 247 k-points) on 16 vCPUs, summing to 4.9 min.", "BoltzTraP2, band interpolation and Boltzmann transport (20 atoms, 6 bands, 268 irreducible k-points): 4 s on 4 vCPUs (AMD EPYC).", "Together these used 79 vCPU-minutes."]}}